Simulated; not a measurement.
{"step": "CF3C(O)2CHC(CF3)O* → hfac* + O*", "abbreviations": {"hfac": "hexafluoroacetylacetonate, C5HO2F6"}, "face": "Rh(100)", "about": "Part of a network of reactions for the thermal atomic layer deposition of Rh on itself. The slab was cut from the crystal at rev-vdW-DF2's lattice (a = 3.811 Å), and is 7.6 Å thick, with its lowest 60% of atoms held. In rev-vdW-DF2 its surface energy is 14% above that of the lowest face that was tried, (111). In rev-vdW-DF2's tests of this slab with Cl, CO and an adatom, a finer k-mesh than the energies' moved an energy of adsorption by up to 0.01 eV (0.6%), a wider cell (where the site was the same) by 0.007 eV (0.4%), and more held layers by 0.02 eV (1.1%), where the percentages are of those energies' mean size.", "method": "Plane-wave PAW DFT in our DFT code. rev-vdW-DF2 made the structures and vibrations, from starts that learned potentials proposed, and r²SCAN+rVV10, optB88-vdW and RPBE are single points on those structures. optB88-vdW is close kin to rev-vdW-DF2, so their agreement shows little, and RPBE has no dispersion, so it binds large fragments too weakly. A star marks what is adsorbed. Each fragment is alone in its cell on a clean face, where a film that grows is crowded and rough. Energies are electronic, with no zero-point energy unless they say so. The slab is Rh125, with its lowest 75 atoms held, in a cell of 1.82 nm² by 25 Å, with a dipole correction. Its k-mesh is 2×2 shifted for structures and 3×3 shifted for energies, which are extrapolated from a Gaussian smearing of 0.2 eV. Each energy had a search for lower electronic states. rev-vdW-DF2's also tested for a magnet, and the other methods have spin only where it found one. Wavenumbers are with the slab held still, so by the reduced mass the stretch of a bond to one of its atoms is too low, by up to about half where that atom is much the lighter. Reactants and products are each at their lowest found, and apart, from runs that aren't among those timed here. Atoms count as bonded within 1.22 times the sum of their covalent radii plus 0.1 Å, and hollows of different stacking aren't told apart.", "search": "The learned potential PET-MAD began 18 scans and 40 guesses with the bonds half made, and refined the lowest, which it also tried at 24 other places. Another learned potential climbed from 32 copies of the lowest tops. DFT tried 4 of the lowest paths, and a lower one may exist. Moves between sites and conformers are taken to be faster than the step. One calculator jumped between all these structures, which is the likely cause of any warning on its trajectory's energy.", "known_errors": ["Against 15 barriers of small molecules on Ru, Rh, Ir and NiAl, derived from measurements (three are those of functionals that match molecular beams, one of them RPBE), the mean absolute error was 0.41 eV (46% of the mean size) in rev-vdW-DF2, 0.50 (55%) in r²SCAN+rVV10, 0.35 (39%) in optB88-vdW and 0.16 (18%) in RPBE. On average rev-vdW-DF2 put the 7 from the gas 0.56 eV (77%) too low, the 5 splittings on the surface 0.29 eV (31%) too low and the 3 recombinations 0.28 eV (22%) too high. In rev-vdW-DF2, 29 differences between them of over 0.2 eV (0.87 on average) were 58% off, and 86% had the right sign. So rev-vdW-DF2 missed our pass mark (0.2 eV and 25%, with differences under 50% off and 85% right in sign). RPBE met it. Trends between faces are barely tested. No measured case had a halogen, a precursor or a large ligand, or was on Mo or a silicide.", "A random 162 steps were searched again on PET-MAD alone, about three times as hard and from another seed. In rev-vdW-DF2 its top was over 0.1 eV lower (about 14% of a typical barrier) in 24, and that much higher in 11. Only 10 of the lower ones were converged saddles that lead to the products, and those were at most 0.5 eV lower.", "As a test of the program alone, VASP made r²SCAN+rVV10 single points on the same structures for 1099 steps of smaller fragments without spin. Its barriers differed from our DFT code's by a mean 0.004 eV (0.6% of their mean size), and by at most 0.03."], "outcome": "The top is a saddle that was converged on DFT's forces, with a negative curvature along its mode. DFT relaxations from its two sides gave the structures before and after it. Those could stop at 0.05 eV/Å, so either may be a shelf and no true minimum.", "top_above_the_reactants_eV": {"rev-vdW-DF2": 0.41, "r²SCAN+rVV10": 0.52, "optB88-vdW": 0.38, "RPBE": 0.38, "range": "0.14 eV, 33% of their mean size (0.14 eV without RPBE)"}, "reaction_energy_eV": {"rev-vdW-DF2": -0.67, "r²SCAN+rVV10": -0.71, "optB88-vdW": -0.66, "RPBE": -0.69, "range": "0.05 eV, 7% of their mean size (0.05 eV without RPBE)", "signs": "agree"}, "rates": {"about": "By transition-state theory, at kT/h over the highest in free energy of the top and the two sides, with no tunnelling, diffusion or count of equivalent paths. Where two fragments meet, a constant is per site, and is to be multiplied by both coverages. The adsorbate's atoms vibrate harmonically on a rigid slab, with imaginary modes and those under 50 cm⁻¹ raised to that, which understates the entropy of what is loosely bound.", "°C": [200, 300, 400], "forward": {"rev-vdW-DF2_zero_point_change_to_the_top_eV": -0.05, "rev-vdW-DF2_prefactor_over_the_top_at_300_°C_per_s": "7.6e+12", "log10_rate_constant_per_s": {"rev-vdW-DF2": [9.0, 9.8, 10.3], "r²SCAN+rVV10": [7.9, 8.8, 9.4], "optB88-vdW": [9.3, 10.0, 10.5], "RPBE": [9.3, 10.0, 10.5], "range": [1.4, 1.2, 1.1], "range_without_RPBE": [1.4, 1.2, 1.1]}}, "backward": {"rev-vdW-DF2_zero_point_change_to_the_top_eV": 0.01, "rev-vdW-DF2_prefactor_over_the_top_at_300_°C_per_s": "1.2e+12", "log10_rate_constant_per_s": {"rev-vdW-DF2": [0.6, 2.6, 4.0], "r²SCAN+rVV10": [-1.0, 1.3, 2.9], "optB88-vdW": [0.9, 2.8, 4.2], "RPBE": [0.6, 2.6, 4.0], "range": [1.9, 1.5, 1.3], "range_without_RPBE": [1.9, 1.5, 1.3]}}}, "in_rev-vdW-DF2": {"apart": {"CF3C(O)2CHC(CF3)O*": "O to 2 Rh (×2); C to 1 Rh (×2); O to 1 Rh", "O*": "O to 4 Rh", "hfac*": "O to 1 Rh (×2); C to 1 Rh (×2); C to 2 Rh"}, "along_the_path": {"before": {"eV_against_the_top_on_the_structures_mesh": -0.4, "parting_C5–O6_Å": 1.44, "bonded": "O to 2 Rh (×2); C to 1 Rh (×2); O to 1 Rh"}, "top": {"eV_against_the_top_on_the_structures_mesh": 0.0, "parting_C5–O6_Å": 2.13, "bonded": "O to 2 Rh (×2); C to 1 Rh (×2); O to 1 Rh"}, "after": {"eV_against_the_top_on_the_structures_mesh": -0.02, "parting_C5–O6_Å": 2.52, "bonded": "O to 2 Rh (×2); C to 1 Rh (×2); O to 1 Rh"}}, "at_the_top": {"bonds_to_the_slab_Å": {"O1–Rh(s)": [2.09, 2.19], "C2–Rh(s)": [2.29], "C3–Rh(s)": [2.06], "O6–Rh(s)": [1.91, 1.94], "O7–Rh(s)": [2.1]}, "own_bonds_Å": {"O1–C2": 1.37, "C2–C3": 1.49, "C3–C5": 1.51, "C5–O7": 1.26, "C5–C8": 1.55, "C8–F9": 1.34, "C8–F10": 1.36, "C8–F11": 1.34, "C2–C12": 1.54, "C12–F13": 1.35, "C12–F14": 1.35, "C12–F15": 1.36}, "bader_charge_e": -1.54, "bader_charges_e": {"O1": -0.95, "C2": 0.5, "C3": -0.11, "C5": 0.93, "O6": -0.73, "O7": -1.06, "C8": 1.8, "F9": -0.62, "F10": -0.61, "F11": -0.62, "C12": 1.75, "F13": -0.61, "F14": -0.64, "F15": -0.64}, "work_function_eV": {"clean": 5.37, "with_it": 5.73}, "d_band_centre_of_the_bonded_atoms_when_clean_eV": -1.69, "largest_move_of_a_slab_atom_Å": 0.16, "wavenumbers_cm-1": "127i 49 54 57 68 73 102 117 142 175 187 197 265 289 324 359 384 399 440 460 476 498 503 520 546 576 577 650 660 699 747 791 843 958 1016 1062 1071 1084 1139 1157 1158 1211 1276 1424 2931", "structure_Å": "O1 0.00 0.00 1.67; C2 -1.35 -0.01 1.91; C3 -2.00 -1.35 1.97; H4 -3.03 -1.28 2.38; C5 -1.44 -2.66 2.47; O6 0.40 -2.91 1.43; O7 -1.97 -3.74 2.12; C8 -0.71 -2.71 3.84; F9 0.25 -1.77 3.94; F10 -1.63 -2.47 4.81; F11 -0.17 -3.91 4.06; C12 -1.73 0.97 3.04; F13 -1.30 0.53 4.25; F14 -1.21 2.20 2.86; F15 -3.09 1.10 3.13; Rh(s) 0.52 -1.47 0.14; Rh(s) 0.48 1.24 0.06; Rh(s) -2.20 1.09 0.09; Rh(s) -2.28 -1.53 -0.06; Rh(s) 0.47 -4.28 0.09; Rh(s) -2.31 -4.23 0.10"}}, "notes": ["Whatever has over nine atoms other than H is in a wider cell than the rest. Each energy is taken against its own cell's clean slab."], "run_times": ["a search for a fragment's poses with the learned potential PET-MAD (140 atoms): 1,481 s on 16 vCPUs (AMD EPYC).", "a search for a step's saddles with the learned potential PET-MAD (140 atoms): 3,993 s on 16 vCPUs (Intel Xeon).", "rev-vdW-DF2 search for a saddle and its ends in our DFT code, with the learned potential PET-MAD choosing the steps, 2 runs (140 atoms): 1,186 to 1,617 s each on 16 vCPUs (AMD EPYC).", "rev-vdW-DF2 relaxation of a slab in our DFT code (125 atoms): 209 s on 16 vCPUs (Intel Xeon).", "a run of our DFT code that needed more memory, 2 runs (125 to 140 atoms): 653 to 912 s each on 16 vCPUs (Intel Xeon).", "rev-vdW-DF2 single point on a slab in our DFT code, with a search for lower electronic states, 2 runs (125 to 140 atoms): 885 to 1,073 s each on 32 vCPUs (AMD EPYC, Intel Xeon).", "r²SCAN+rVV10 single point on a slab in our DFT code, with a search for lower electronic states, 2 runs (125 to 140 atoms): 561 to 751 s each on 16 vCPUs (Intel Xeon).", "optB88-vdW single point on a slab in our DFT code, with a search for lower electronic states, 2 runs (125 to 140 atoms): 151 to 977 s each on 16 vCPUs (AMD EPYC, Intel Xeon).", "RPBE single point on a slab in our DFT code, with a search for lower electronic states, 2 runs (125 to 140 atoms): 285 to 486 s each on 16 vCPUs (Intel Xeon).", "rev-vdW-DF2 single point on a slab in our DFT code, with a search for lower electronic states (125 atoms): 210 s on 16 vCPUs (Intel Xeon).", "searches for saddles and their ends with a learned potential, and not DFT (140 atoms): 23 s on one shared H100.", "rev-vdW-DF2 force constants of an adsorbate by finite differences in our DFT code, 3 runs (140 atoms): 1,235 to 4,119 s each on 16 vCPUs (AMD EPYC, Intel Xeon)."]}